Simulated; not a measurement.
{"formula": "AgBr", "space_group": "Fm-3m", "property": "the band gap in LAK, TASK, mTASK or HLE17, semilocal stand-ins for a hybrid", "method": {"name": "a meta-GGA made for gaps, starting from the crystal as relaxed in r²SCAN", "program": "VASP 6.6.1", "settings": {"functional": "HLE17"}, "run_in": "HLE17", "in_general": "Each meta-GGA is self-consistent on the ground state's structure and magnetic order, without spin–orbit coupling. In our tests against measured gaps, mean errors for s–p semiconductors and wide-gap insulators were: TASK +0.1 and −0.5 eV, mTASK +0.4 and +0.5, LAK −0.2 and −2.4, HLE17 −0.3 and −1.7, and r²SCAN −0.6 and −2.5. All were low for oxides with empty d shells, and TASK averaged −0.7 in oxides and fluorides. VASP gives the levels, and our own scripts find the band edges. Any check in GPAW calls Libxc through a wrapper of our own for LAK and HLE17, and makes some of its PAW files afresh.", "caveats": ["HLE17's authors scaled its exchange and correlation empirically, partly to match semiconductors' measured band gaps, and this crystal may have been among those used."]}, "values": {"band_gap_in_HLE17_in_eV": 2.23, "excess_of_the_least_direct_gap_over_the_band_gap_in_HLE17_in_eV": 1.39}, "structure": {"cell": {"a": 5.785}, "sites": [["Ag", "4a", 0, 0, 0], ["Br", "4b", 0.5, 0.5, 0.5]], "relaxed_in": "r²SCAN", "starting_structure": "a measured one from the Crystallography Open Database"}, "notes_on_the_results": {"notes": ["Band gap in HLE17, by VASP, on the structure that r²SCAN gave: 2.23 eV, indirect, from L to Γ. The least direct gap is 3.62 eV, at Γ.", "Band gap in r²SCAN itself, by our DFT code in the ground state: 1.29 eV, indirect, from L to Γ."]}, "run_times": {"this_calculation": ["VASP, HLE17 ground state and band-edge search (2 atoms, 6×6×6 k-mesh): 32 s on 16 vCPUs (AMD EPYC)."]}}